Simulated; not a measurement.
{"material": "amorphous Ge₃₈Sb₂₅Se₃₇", "nominal_atomic_percent": {"Ge": 38.0, "Sb": 25.0, "Se": 37.0}, "how_its_cells_were_made": "A learned potential (a NEP) cooled 6 melts of about 100 atoms (starting temperature 1200 K) at 0.7 K/ps, under 0.3 GPa, and another, PET-MAD, annealed them. VASP, in r²SCAN+rVV10 without spin, then relaxed each glass's atoms and volume at 0 K. The melts were cooled under a load, which was chosen to bring six trial glasses near their measured densities. So fast a quench leaves more disorder than a real glass has, and the composition may really crystallise or unmix.", "cell": "Number 2 of 6. One cell's values scatter about the glass's.", "atoms_in_the_cell": {"Ge": 39, "Sb": 26, "Se": 38}, "structure": {"method": "A learned potential's quench, last relaxed in r²SCAN+rVV10 by our DFT code.", "cubic_cell_side_angstrom": 14.165, "positions_angstrom": {"Ge": [[0.0, 11.88, 12.08], [2.45, 6.1, 11.44], [11.24, 13.54, 6.09], [0.13, 13.76, 7.14], [4.33, 14.07, 13.9], [5.67, 3.11, 0.96], [9.24, 1.02, 0.05], [4.82, 6.64, 6.82], [2.24, 12.8, 8.01], [1.47, 13.03, 1.29], [10.36, 8.51, 11.86], [5.04, 9.7, 8.92], [1.21, 6.52, 7.74], [10.56, 4.54, 7.07], [12.09, 12.61, 13.45], [4.59, 0.24, 6.49], [6.96, 11.19, 1.72], [9.5, 9.13, 8.18], [8.84, 2.83, 7.71], [9.95, 6.48, 10.47], [12.9, 5.36, 13.55], [11.55, 6.23, 8.62], [1.7, 8.92, 7.0], [4.19, 8.97, 6.69], [8.08, 7.35, 9.14], [9.8, 0.54, 7.76], [7.11, 6.05, 7.34], [12.65, 3.51, 6.35], [8.68, 9.56, 13.39], [8.72, 12.91, 1.12], [1.63, 10.49, 8.97], [6.67, 3.63, 6.73], [8.25, 3.05, 10.29], [1.86, 3.65, 13.82], [7.65, 1.2, 12.26], [12.11, 13.21, 10.12], [4.9, 9.68, 4.39], [13.4, 14.16, 4.87], [12.65, 2.29, 4.21]], "Sb": [[3.38, 8.64, 1.34], [11.91, 8.44, 1.31], [14.14, 3.35, 10.73], [2.04, 3.07, 6.38], [13.26, 2.66, 0.31], [4.58, 5.55, 4.36], [0.4, 3.44, 2.78], [8.36, 9.27, 2.99], [10.09, 2.6, 3.69], [6.63, 1.41, 2.81], [9.8, 5.53, 4.65], [10.55, 11.46, 4.44], [6.72, 6.05, 12.37], [1.77, 1.24, 4.01], [0.32, 5.26, 5.49], [14.05, 2.13, 8.05], [13.86, 6.17, 9.95], [7.89, 12.76, 8.69], [12.04, 8.62, 7.49], [4.43, 2.26, 4.62], [5.56, 9.92, 14.0], [5.8, 7.71, 2.79], [0.7, 9.01, 4.46], [10.45, 3.28, 0.98], [4.79, 12.1, 12.15], [13.3, 11.87, 3.42]], "Se": [[6.95, 0.06, 6.71], [1.13, 6.1, 13.68], [10.37, 11.23, 0.33], [7.31, 4.32, 4.42], [9.34, 7.78, 0.92], [6.21, 4.36, 10.44], [10.83, 0.24, 12.52], [5.01, 13.67, 1.97], [6.48, 11.48, 4.14], [3.61, 4.03, 1.53], [3.44, 0.69, 8.58], [9.63, 13.56, 3.25], [12.55, 8.58, 12.95], [12.53, 12.22, 7.74], [6.55, 8.61, 10.46], [2.54, 3.5, 11.23], [1.47, 11.14, 13.77], [0.33, 13.87, 10.81], [11.45, 1.29, 9.36], [7.32, 12.94, 12.15], [13.08, 13.62, 1.3], [9.93, 4.31, 11.53], [2.97, 10.53, 3.18], [5.18, 12.01, 9.07], [2.08, 0.65, 13.83], [13.85, 10.21, 10.35], [3.14, 9.31, 10.36], [5.36, 1.92, 12.96], [3.34, 5.62, 8.42], [8.28, 10.8, 7.01], [2.24, 6.91, 3.7], [4.31, 6.46, 13.09], [12.57, 6.03, 1.77], [8.11, 7.54, 5.71], [12.32, 7.8, 5.04], [7.35, 4.67, 0.39], [10.28, 10.28, 10.2], [3.31, 12.45, 5.88]]}}, "density": {"method": "The volume that VASP's r²SCAN+rVV10 gave after the learned potential's quench.", "known_error": "It was about 4% under the measured density in 32 chalcogenide glasses and films.", "g_per_cm3": 5.26}, "thermal_conductivity": {"method": "Calculated by the harmonic theory of Allen and Feldman, in r²SCAN+rVV10 without spin, by our plane-wave PAW DFT code. That relaxed the cell's atoms again at its volume, to 0.003 eV/Å, and found its force constants by perturbation theory, at 300 eV and Γ. They were interpolated to 4×4×4 wavevectors. The long-ranged forces of the Born charges are left out in this cell, where the filled and empty levels at that k-point, which may be a defect's, lie within 0.5 eV, and the levels there are smeared by 0.05 eV. A mode's diffusivity sums its couplings to the others by the heat flux, and we gave that sum's delta function a Gaussian's standard deviation of 0.37 meV, which is four spacings of the lower half of the modes. The modes have Bose–Einstein statistics, and the structure is frozen at every temperature. Anharmonicity, the long free paths of sound waves, any electrons' heat and a film's interfaces are left out.", "known_error": "It usually reads low, and it failed its check on changes. For about 35 chalcogenide glasses and films at room temperature, it gave a median of about 0.75 of the measured value, and 0.6 to 1.15 for eight in ten. Most bulk selenides read about 0.7, as did Ge₂Sb₂Te₅, the best-measured film, while one laboratory's films and two Te-rich glasses mostly read high. It followed the changes among bulk Ge–Ga–Se glasses, but among like tellurides it did worse than assuming none. Other temperatures are unchecked, and many such glasses soften or crystallise below 600 K.", "at_300_k_w_per_m_k": 0.187, "along_x_y_and_z_at_300_k_w_per_m_k": [0.219, 0.171, 0.171], "by_temperature_w_per_m_k": {"100 K": 0.169, "150 K": 0.179, "200 K": 0.183, "250 K": 0.186, "300 K": 0.187, "400 K": 0.188, "500 K": 0.188, "600 K": 0.189}}, "run_times": ["r²SCAN+rVV10 relaxation, perturbation theory and Allen–Feldman sums in our DFT code (103 atoms): 941 s on 16 vCPUs (AMD EPYC)."]}